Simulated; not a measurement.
{"formula": "TiNi2Cu", "space_group": "Pmmn", "property": "relaxed structure and formation energy", "method": {"name": "r²SCAN", "program": "dft", "known_error": "On alloys and other crystals with few anions or none in our tests, it missed measured formation enthalpies by 0.05 eV per atom and volumes by 1.5% on average. Its competing phases and elements may have used one too. Put on one zero, their energies agreed within 0.13 meV per atom in nine of ten, but about one magnetic run in fifty ended in another state."}, "notes": ["A learned potential took the relaxation's first steps, and DFT finished it. No distortion of lower symmetry was looked for, except any that an order of spins or orbitals brings, so the crystal may be unstable against one.", "The hull is built from a list of measured and predicted phases of these elements, in the same method. Most of those were relaxed by a learned potential and then loosely by DFT, which in a few left the potential's cell as it was.", "In our tests the cohesive energies of 22 transition metals missed by 0.4 eV per atom on average, and a compound carries its elements' errors in proportion.", "The states at the Fermi level are averaged over about 0.1 eV.", "The formation energy is relative to ω-Ti (lower in r²SCAN than its usual form), ferromagnetic fcc Ni and fcc Cu.", "A real form can lie above another if it is made at high pressure or temperature. DFT can also misrank two forms, as r²SCAN puts rutile above anatase, and hcp Co above bcc."], "structure": {"origin_choice": 2, "cell": {"a": 4.189, "b": 5.14, "c": 4.382}, "sites": [["Ti", "2a", 0.25, 0.25, 0.1694], ["Ni", "4e", 0.25, 0.0012, 0.6737], ["Cu", "2b", 0.25, 0.75, 0.1918]], "relaxed_in": "r²SCAN", "before_relaxation": {"source": "a calculated one from the Materials Project", "space_group": "Pmmn", "origin_choice": 2, "cell": {"a": 4.23, "b": 5.18, "c": 4.424}, "sites": [["Ti", "2a", 0.25, 0.25, 0.1672], ["Ni", "4e", 0.25, 0.0007, 0.6715], ["Cu", "2b", 0.25, 0.75, 0.188]]}}, "values": {"formation_energy_eV_per_atom": -0.326, "energy_above_hull_meV_per_atom": 23, "cohesive_energy_eV_per_atom": 4.8, "band_gap_eV": 0.0, "states_at_fermi_level_per_eV_per_atom": 0.51, "unenhanced_sommerfeld_coefficient_mJ_per_K2_per_mol_of_atoms": 1.21, "density_g_per_cm3": 8.05, "volume_Å3_per_atom": 11.79, "magnetic_order": "none", "dimensions_of_bonding": 3, "is_polar": false, "nearest_neighbours_Å": {"Ni–Cu": 2.48, "Ti–Ni": 2.52}, "neighbours": {"Ti": "8 Ni (2 at 2.52 and 6 at 2.55 Å) and 4 Cu (2 at 2.57 and 2 at 2.63 Å) [anticuboctahedron]", "Ni": "4 Cu (1 at 2.48, 2 at 2.52 and 1 at 2.61 Å), 4 Ti (1 at 2.52 and 3 at 2.55 Å) and 4 Ni (1 at 2.56, 1 at 2.58 and 2 at 2.59 Å) [anticuboctahedron]", "Cu": "8 Ni (2 at 2.48, 4 at 2.52 and 2 at 2.61 Å) and 4 Ti (2 at 2.57 and 2 at 2.63 Å) [anticuboctahedron]"}, "shortest_distances_of_other_pairs_Å": {"Ti–Ti": 3.63, "Cu–Cu": 3.72}, "lowest_mixture_of_other_formulas": [{"formula": "TiNi3", "space_group": "P6_3/mmc", "share_of_atoms": 0.5, "formation_energy_eV_per_atom": -0.465, "structure_is_from": "the Materials Project"}, {"formula": "TiNiCu", "space_group": "I4mm", "share_of_atoms": 0.375, "formation_energy_eV_per_atom": -0.309, "structure_is_from": "the Materials Project"}, {"formula": "Cu", "share_of_atoms": 0.125}], "energy_above_that_mixture_meV_per_atom": 23}, "notes_on_the_results": {"notes": ["Another structure of this formula, one from the Materials Project in space group I4/mmm, lies 14 meV per atom below the crystal. That structure has a formation energy of −0.340 eV per atom and 11.8 Å³ per atom, and is listed with 4 atoms in its primitive cell. On its own mesh of k-points, that structure's gap is zero in r²SCAN.", "The relaxed crystal is itself among the listed phases, one from the Materials Project, and the Materials Project or the COD lists a sample in its space group.", "No lower state came from starting with parallel or opposed spins."]}, "run_times": {"relaxation_and_ground_state": ["r²SCAN single point, 9 runs (8 atoms): from 9 s (96 k-points, spin-polarised) to 22 s (336 k-points, spin-polarised, light settings) on 4 vCPUs (AMD EPYC), summing to 1.9 min.", "r²SCAN single point, 4 runs (16 atoms, spin-polarised, light settings): from 13 s (168 k-points) to 19 s (192 k-points) on 16 vCPUs (AMD EPYC), summing to 62 s.", "r²SCAN relaxation (8 atoms, 360 k-points, 7 steps): 9 s on 16 vCPUs (AMD EPYC).", "r²SCAN single point with band energies (8 atoms, 490 k-points, bands at 390 k-points): 12 s on 16 vCPUs (AMD EPYC).", "Together these used 30 vCPU-minutes."]}}